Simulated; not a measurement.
{"formula": "Sc6BiSb5", "space_group": "C2/m", "property": "plasma frequency and Fermi velocity", "method": {"name": "r²SCAN+rVV10", "program": "The DFT code and BoltzTraP2 26.3.1", "known_error": "In our tests on 28 metals, its plasma frequencies missed the measured ones by 13% in the median and were mostly too high, most of all in the magnets Fe and FeSn, at 1.7 and 2.6 times the measured."}, "notes": ["BoltzTraP2 interpolated the bands from 205 irreducible k-points. The sums over the Fermi surface are at 300 K, without spin–orbit coupling. The plasma frequency is Drude's, unscreened. All electrons are taken to have one mean free path λ, which isn't calculated. Correlations that make electrons heavier are left out."], "structure": {"cell": {"a": 7.201, "b": 12.466, "c": 7.205, "beta": 109.45}, "sites": [["Sc", "4i", 0.254, 0, 0.7489], ["Sc", "8j", 0.2469, 0.3312, 0.7472], ["Bi", "2a", 0, 0, 0], ["Sb", "2d", 0, 0.5, 0.5], ["Sb", "4g", 0, 0.333, 0], ["Sb", "4h", 0, 0.1651, 0.5]], "relaxed_in": "r²SCAN+rVV10", "starting_structure": "a calculated one from the Alexandria database"}, "values": {"plasma_frequency_eV": 2.66, "rms_fermi_velocity_1e5_m_per_s": 6.88, "resistivity_times_mean_free_path_1e-16_ohm_m2": 48.7, "lowest_plasma_frequency_eV": 2.61, "highest_plasma_frequency_eV": 2.7, "resistivity_times_mean_free_path_along_best_axis_1e-16_ohm_m2": 47.3, "resistivity_times_mean_free_path_along_worst_axis_1e-16_ohm_m2": 51.1}, "ground_state": {"method": "r²SCAN+rVV10", "program": "dft", "energy_above_hull_meV_per_atom": 2, "magnetic_order": "none"}, "notes_on_the_results": {"notes": ["The plasma frequency is 2.70 eV at 19° from a, 2.67 at 19° from the normal to the ab plane and 2.61 along b, with a root mean square of 2.66. On their own k-mesh, these sums have 0.15 states per eV and atom at the Fermi level.", "The resistivity times λ is 47.3 × 10⁻¹⁶ Ω m² at 11° from [10−1], 48.0 at 11° from [101] and 51.1 along b, with a harmonic mean of 48.7."]}, "run_times": {"this_property": ["r²SCAN+rVV10 single point with band energies, 3 runs (12 atoms, 160 k-points): from 16 s (bands at 84 k-points) to 33 s (bands at 320 k-points) on 16 vCPUs (AMD EPYC), summing to 73 s.", "BoltzTraP2, band interpolation and Boltzmann transport, 2 runs (12 atoms, 6 bands): 8 s (84 irreducible k-points) and 8 s (205 irreducible k-points) on 4 vCPUs (AMD EPYC).", "Together these used 21 vCPU-minutes."]}}